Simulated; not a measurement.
{"material": "amorphous SiO₂/largely crystalline HfO₂ with an oxide layer of 75% Sm and 25% Ta", "family": "dipole layers between amorphous silica and largely crystalline hafnia", "design": {"dopant": "Sm", "codopant": "Ta", "share": 25}, "added_cations_1e14_per_cm2": {"Sm": 5.44, "Ta": 1.81}, "method": "Learned potentials made this structure. NEP89 quenched the two films, and PET-MAD relaxed them, and then, with every mass set to 25 u, melted the middle of the stack at 5000 K, held it at 3200 K for 4.5 ps, cooled it to 1400 K in 9 ps and then to 100 K, and relaxed it. r²SCAN in our DFT code at 500 eV (PAW, Γ point, dipole correction) then relaxed it for up to 12 steps, towards 0.12 eV/Å. Atoms tagged 0 stayed where the potentials put them, and those tagged 2 moved as one body. The undoped stacks' and crystalline oxides' values were calculated beforehand in our DFT code, with the same PAW files. A threshold shift is the vacuum step of a blank, which is the same stack with a layer of HfO₂, less this stack's. The learned potential is poor for open 4f shells, so it melted Y in place of Sm, and only the DFT relaxation tells the two apart. There Sm is trivalent, with its 4f electrons held in the core, so their levels are left out of the gap.", "check_against_measurements": "This method missed its check: for six elements, differences between mean shifts were 0.32 V off, where 0.25 was allowed and predicting no change gives 0.44. That supports a large change's direction, and not its size. The other quantities are unchecked. No measured shift was compared for Sm.", "limits": "There is no silicon channel, gate metal or fixed charge, and the layer was put at the interface by hand. The potentials have no explicit long-range electrostatics. PET-MAD's energies favour large dipoles more than r²SCAN's do, so it probably exaggerates differences between layers. The slab's free faces can set its gap. The melt's height is fixed by an assumed volume for each oxide, which the added thickness mostly repeats.", "note": "This is one small glass. Its step scatters from glass to glass by 0.6 to 1.2 V, depending on the layer, so only the mean of many is a prediction. A state's shares are as our DFT code divides it among the atoms, and another division would give other shares.", "caution": "Some of these results are doubtful; see the notes after them.", "zero_of_the_shifts": "The blank only adds HfO₂ to HfO₂, which should shift nothing, yet its vacuum step lies 0.26 ± 0.05 V from that of the stack with no layer, for an unknown cause. So the zero of these shifts is unsure by about that much, and those from the blank were mostly more negative than the measured ones.", "threshold_shift_of_all_cells_V": {"mean": -0.351, "standard_error": 0.07, "cells": 128, "mean_from_the_stack_with_no_layer": -0.087}, "r2SCAN": {"vacuum_step_hafnia_less_silica_eV": -1.393, "slab_gap_eV": 4.358, "highest_filled_state_shares": {"Si": 0.0, "O": 0.94, "Hf": 0.02, "Sm": 0.03, "Ta": 0.0}, "lowest_empty_state_shares": {"Si": 0.0, "O": 0.39, "Hf": 0.57, "Sm": 0.0, "Ta": 0.04}, "threshold_shift_V": 0.152, "largest_force_left_eV_per_angstrom": 0.181, "dopants": {"Sm": {"effective_coordination_number": 5.51, "oxygen_bond_angstrom": 2.334, "share_of_its_oxygens_on_Si": 0.5, "share_of_its_oxygens_on_Hf": 0.43}, "Ta": {"effective_coordination_number": 5.48, "oxygen_bond_angstrom": 1.984, "share_of_its_oxygens_on_Si": 0.42, "share_of_its_oxygens_on_Hf": 0.42}}, "Si_O_Si_bridges": 41, "oxygens_on_one_Si": 14, "O_O_bonds": 0}, "structure_from_the_learned_potentials": {"cell_angstrom": [10.5, 10.5, 30.0], "elements": "Si Si O O O O Si Si O Si Si Si O O Si O O O O O Si Si Si O Si Si O O Si Si O Si O O O O O Si Si O O O O O O O O O O O Si O Si O O O Si O O O Si O O O O O O O O Si Si O O O O O Hf Hf Hf O O O Hf O O O O O Hf O Hf O Hf O O O O Hf O O Hf O Hf Hf Hf O O Hf Hf O Hf O O O O O Hf O O O O O Hf Hf Hf O Hf O Hf O O O O O O Hf O O O O O Hf O Hf O O Sm O O O Sm Sm O Sm Ta O O O O O O O O Ta Sm Sm", "tags": "1110111010001000001010101001111100010000111001100100101001011110011001011121111112121222212121211222122211121122221211122121211222111122222211211111111111111111111111", "positions_angstrom": [[1.34, 9.7, 14.084], [8.228, 0.943, 9.495], [1.934, 5.731, 9.843], [2.651, 1.291, 7.488], [3.348, 2.638, 14.524], [5.756, 1.74, 14.795], [4.133, 9.957, 12.781], [8.625, 1.405, 6.378], [2.954, 10.026, 13.921], [2.862, 2.906, 7.418], [1.826, 6.92, 8.771], [10.411, 3.842, 6.328], [10.459, 4.534, 12.638], [6.499, 3.457, 7.651], [7.624, 4.631, 7.695], [4.256, 3.054, 6.496], [7.015, 5.874, 6.872], [8.949, 10.359, 5.956], [4.443, 1.068, 12.537], [7.37, 8.236, 5.83], [0.249, 0.425, 11.395], [3.783, 0.12, 7.525], [2.832, 4.441, 10.228], [3.461, 9.398, 6.494], [4.666, 2.194, 13.669], [7.291, 8.768, 9.036], [8.755, 1.414, 8.021], [7.228, 7.073, 15.998], [8.521, 6.569, 16.774], [8.303, 3.822, 10.332], [0.142, 1.899, 12.088], [4.48, 5.059, 12.774], [2.096, 7.242, 5.625], [6.136, 8.044, 8.146], [7.091, 1.838, 5.892], [0.729, 0.09, 15.272], [9.135, 4.276, 7.241], [0.604, 6.722, 6.112], [6.324, 7.329, 6.682], [3.176, 3.6, 8.876], [1.211, 4.405, 15.554], [0.484, 9.92, 12.648], [7.68, 2.327, 10.183], [7.843, 4.937, 9.259], [9.776, 2.42, 5.746], [7.374, 8.072, 10.471], [1.699, 8.324, 9.594], [1.421, 3.504, 6.911], [3.222, 7.095, 7.948], [9.025, 6.642, 13.043], [3.409, 7.758, 6.469], [8.639, 8.682, 8.077], [8.857, 5.047, 12.943], [4.869, 7.239, 5.961], [3.451, 9.289, 11.446], [10.0, 7.893, 5.847], [8.78, 8.806, 6.428], [1.534, 0.282, 10.394], [7.026, 10.352, 9.284], [7.922, 4.458, 11.766], [0.383, 3.384, 11.537], [6.581, 2.372, 17.218], [1.929, 3.498, 11.179], [5.224, 0.85, 7.301], [3.758, 9.966, 8.986], [9.953, 6.234, 16.064], [4.028, 4.941, 11.187], [0.204, 5.249, 5.492], [0.657, 6.54, 7.729], [2.616, 9.591, 10.099], [5.748, 2.313, 6.779], [9.393, 0.292, 10.469], [0.318, 5.106, 18.481], [3.707, 2.207, 20.401], [7.913, 2.434, 24.503], [1.025, 0.434, 18.756], [7.483, 5.684, 19.351], [4.532, 4.128, 20.434], [4.939, 7.669, 20.366], [5.951, 4.242, 19.046], [3.667, 9.388, 20.699], [2.663, 5.938, 24.497], [10.103, 7.738, 20.278], [10.355, 2.436, 24.446], [3.594, 7.834, 18.608], [7.915, 5.932, 24.498], [2.657, 9.437, 24.501], [10.309, 7.689, 22.489], [9.06, 7.685, 24.076], [0.755, 2.766, 17.627], [6.473, 9.433, 22.976], [0.716, 2.461, 20.673], [9.061, 0.682, 24.078], [1.042, 5.992, 20.819], [7.586, 4.18, 22.686], [6.22, 2.3, 20.845], [8.657, 7.321, 18.273], [3.807, 0.684, 24.076], [5.059, 0.683, 22.491], [7.588, 0.681, 22.69], [2.398, 2.216, 18.724], [5.06, 7.682, 22.489], [3.807, 7.686, 24.073], [3.809, 4.185, 24.078], [10.182, 0.572, 20.332], [6.214, 9.306, 20.791], [2.709, 4.132, 19.32], [1.224, 5.938, 22.97], [7.326, 9.216, 18.359], [6.231, 6.001, 20.926], [6.473, 5.932, 22.975], [7.587, 7.685, 22.688], [5.059, 4.184, 22.493], [10.31, 0.684, 22.49], [0.969, 9.414, 20.849], [10.356, 5.937, 24.443], [2.282, 6.096, 18.875], [8.969, 1.404, 19.051], [3.492, 2.752, 17.098], [2.337, 7.689, 22.682], [2.338, 0.688, 22.684], [3.713, 6.028, 20.423], [6.472, 2.43, 22.976], [7.234, 2.429, 19.058], [1.221, 9.438, 22.971], [8.995, 6.104, 20.619], [4.935, 0.528, 20.394], [10.351, 9.438, 24.445], [1.224, 2.437, 22.973], [2.662, 2.437, 24.502], [8.489, 9.926, 17.074], [1.029, 7.803, 18.83], [8.496, 4.433, 14.348], [8.513, 3.874, 19.738], [5.098, 9.433, 24.443], [9.06, 4.182, 24.073], [5.104, 2.433, 24.45], [5.106, 5.937, 24.449], [7.908, 9.434, 24.509], [2.338, 4.187, 22.686], [3.029, 5.756, 17.006], [10.346, 4.361, 20.364], [10.31, 4.183, 22.488], [2.342, 9.363, 19.222], [8.202, 5.008, 17.317], [6.306, 0.519, 18.89], [10.054, 0.859, 16.856], [6.17, 7.261, 18.719], [5.458, 9.17, 13.185], [1.309, 8.12, 14.389], [6.943, 7.727, 12.504], [5.122, 0.857, 16.783], [8.97, 9.379, 20.008], [6.947, 3.591, 15.488], [10.261, 4.2, 16.789], [9.93, 3.66, 10.255], [3.194, 5.242, 13.854], [3.599, 0.426, 18.551], [5.084, 4.81, 15.811], [5.568, 6.2, 12.944], [5.235, 3.612, 13.087], [5.699, 9.25, 17.016], [9.144, 2.795, 16.256], [3.312, 4.19, 15.724], [0.735, 6.202, 14.176], [5.108, 7.158, 16.727]]}, "structure_after_r2SCAN": {"cell_angstrom": [10.5, 10.5, 30.0], "elements": "Si Si O O O O Si Si O Si Si Si O O Si O O O O O Si Si Si O Si Si O O Si Si O Si O O O O O Si Si O O O O O O O O O O O Si O Si O O O Si O O O Si O O O O O O O O Si Si O O O O O Hf Hf Hf O O O Hf O O O O O Hf O Hf O Hf O O O O Hf O O Hf O Hf Hf Hf O O Hf Hf O Hf O O O O O Hf O O O O O Hf Hf Hf O Hf O Hf O O O O O O Hf O O O O O Hf O Hf O O Sm O O O Sm Sm O Sm Ta O O O O O O O O Ta Sm Sm", "tags": "1110111010001000001010101001111100010000111001100100101001011110011001011121111112121222212121211222122211121122221211122121211222111122222211211111111111111111111111", "positions_angstrom": [[1.493, 9.592, 13.919], [8.226, 0.936, 9.488], [1.86, 5.728, 9.832], [2.651, 1.291, 7.488], [2.972, 2.455, 13.8], [5.375, 1.432, 14.156], [4.135, 9.92, 12.488], [8.625, 1.405, 6.378], [3.093, 10.104, 13.786], [2.862, 2.906, 7.418], [1.826, 6.92, 8.771], [10.411, 3.842, 6.328], [10.497, 4.53, 12.504], [6.499, 3.457, 7.651], [7.624, 4.631, 7.695], [4.256, 3.054, 6.496], [7.015, 5.874, 6.872], [8.949, 10.359, 5.956], [4.235, 0.97, 11.894], [7.37, 8.236, 5.83], [0.279, 0.405, 11.337], [3.783, 0.12, 7.525], [2.806, 4.472, 10.173], [3.461, 9.398, 6.494], [4.371, 2.067, 13.075], [7.291, 8.768, 9.036], [8.755, 1.414, 8.021], [6.947, 6.681, 15.364], [8.146, 6.155, 16.277], [8.303, 3.795, 10.305], [0.188, 1.864, 12.066], [4.282, 5.02, 12.66], [2.096, 7.242, 5.625], [6.136, 8.044, 8.146], [7.091, 1.838, 5.892], [0.826, -0.184, 15.165], [9.135, 4.276, 7.241], [0.604, 6.722, 6.112], [6.324, 7.329, 6.682], [3.176, 3.6, 8.876], [0.785, 3.771, 15.064], [0.565, 9.852, 12.548], [7.655, 2.311, 10.177], [7.843, 4.937, 9.259], [9.776, 2.42, 5.746], [7.375, 8.052, 10.469], [1.616, 8.347, 9.504], [1.421, 3.504, 6.911], [3.222, 7.095, 7.948], [9.014, 6.531, 13.062], [3.409, 7.758, 6.469], [8.639, 8.682, 8.077], [8.927, 4.948, 12.902], [4.869, 7.239, 5.961], [3.324, 9.059, 11.367], [10.0, 7.893, 5.847], [8.78, 8.806, 6.428], [1.55, 0.292, 10.327], [7.026, 10.352, 9.284], [7.913, 4.427, 11.753], [0.42, 3.336, 11.469], [6.039, 1.823, 16.578], [1.968, 3.477, 11.125], [5.224, 0.85, 7.301], [3.758, 9.966, 8.986], [9.674, 5.91, 15.789], [4.019, 5.083, 11.045], [0.204, 5.249, 5.492], [0.657, 6.54, 7.729], [2.572, 9.558, 10.025], [5.748, 2.313, 6.779], [9.401, 0.29, 10.452], [-0.233, 4.525, 17.887], [3.098, 1.637, 19.797], [7.303, 1.814, 23.866], [0.424, -0.158, 18.201], [6.894, 5.095, 18.728], [3.958, 3.55, 19.789], [4.348, 7.07, 19.704], [5.384, 3.638, 18.421], [3.076, 8.79, 20.092], [2.053, 5.318, 23.859], [9.49, 7.118, 19.644], [9.744, 1.817, 23.808], [3.008, 7.252, 18.004], [7.305, 5.312, 23.86], [2.046, 8.818, 23.863], [9.698, 7.069, 21.852], [8.449, 7.066, 23.438], [0.144, 2.231, 17.103], [5.862, 8.814, 22.338], [0.162, 1.867, 20.045], [8.45, 0.063, 23.44], [0.454, 5.377, 20.177], [6.976, 3.56, 22.049], [5.614, 1.697, 20.215], [8.118, 6.797, 17.82], [3.196, 0.065, 23.438], [4.449, 0.064, 21.854], [6.978, 0.061, 22.052], [1.77, 1.609, 18.155], [4.449, 7.063, 21.851], [3.197, 7.067, 23.435], [3.199, 3.566, 23.44], [9.576, -0.063, 19.743], [5.616, 8.702, 20.129], [2.226, 3.566, 18.558], [0.613, 5.319, 22.332], [6.72, 8.633, 17.782], [5.616, 5.389, 20.281], [5.863, 5.313, 22.337], [6.977, 7.065, 22.05], [4.449, 3.564, 21.855], [9.7, 0.065, 21.852], [0.376, 8.786, 20.231], [9.746, 5.318, 23.805], [1.694, 5.535, 18.264], [8.358, 0.776, 18.479], [2.89, 2.1, 16.474], [1.727, 7.069, 22.044], [1.728, 0.068, 22.047], [3.111, 5.439, 19.806], [5.862, 1.811, 22.338], [6.636, 1.823, 18.424], [0.61, 8.818, 22.333], [8.398, 5.456, 20.03], [4.321, -0.055, 19.751], [9.741, 8.818, 23.808], [0.613, 1.817, 22.335], [2.052, 1.818, 23.864], [7.946, 9.24, 16.485], [0.437, 7.22, 18.214], [8.62, 4.125, 14.234], [7.94, 3.277, 19.017], [4.488, 8.814, 23.806], [8.45, 3.562, 23.436], [4.494, 1.814, 23.812], [4.495, 5.318, 23.811], [7.298, 8.814, 23.871], [1.728, 3.567, 22.049], [2.333, 5.38, 16.264], [9.738, 3.749, 19.717], [9.699, 3.563, 21.85], [1.76, 8.768, 18.615], [7.72, 4.577, 16.702], [5.694, -0.062, 18.251], [9.495, 0.281, 16.323], [5.608, 6.682, 18.053], [5.486, 9.228, 12.942], [1.682, 8.017, 14.164], [6.924, 7.579, 12.554], [4.508, 0.282, 16.004], [8.373, 8.787, 19.469], [6.582, 3.226, 14.948], [9.717, 3.677, 16.14], [9.923, 3.58, 10.21], [2.928, 5.086, 13.596], [2.995, -0.161, 17.958], [4.589, 4.236, 15.556], [5.284, 6.15, 13.197], [5.05, 3.537, 12.771], [5.175, 8.693, 16.376], [8.572, 2.214, 15.723], [2.818, 3.626, 15.325], [0.836, 6.078, 14.211], [4.598, 6.645, 15.816]]}, "notes_on_the_results": {"known_limit": "Where our DFT code holds a lanthanide's 4f shell in the core, it uses pslibrary's PAW files with an added f projector. That projector was set by agreement with VASP, so a repeat in VASP isn't wholly independent. "}, "run_times": ["melt and quench of 2 cells with the learned potential PET-MAD, 64 runs (166 atoms): 3,091 to 5,809 s each on 4 vCPUs (AMD EPYC, Intel Xeon).", "r²SCAN relaxation in our DFT code, 128 runs (166 atoms): 147 to 1,119 s each on 16 vCPUs (AMD EPYC, Intel Xeon).", "HSE06 single point in our DFT code, 4 runs (166 atoms): 480 to 665 s each on 16 vCPUs (AMD EPYC)."]}